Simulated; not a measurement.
{"formula": "Ca(SCN)2·2H2O", "space_group": "Pnma", "property": "refractive index and optical absorption", "method": {"name": "r²SCAN+rVV10 by independent particles, moved to HSE06's gap, without excitons, local fields, phonons or spin–orbit coupling", "program": "dft", "known_error": "In our tests on 54 crystals with direct gaps over 1.2 eV, it missed the refractive index measured below the gap by 3% on average, while Abbe numbers were about a quarter too high, and absorption near the edge was often only half the measured."}, "notes": ["Local fields, which are strong in a molecule or a molecular ion, would lower the index most along its bonds, and can halve the birefringence, though they hardly changed a carbonate's.", "The remaining notes are on the crystal's structure and ground state.", "The gap in r²SCAN+rVV10 is typically 20 to 30% too narrow, by our tests."], "values": {"refractive_index_at_long_wavelengths": 1.79, "electronic_permittivity": 3.22, "refractive_index_at_589_nm": 1.83, "refractive_index_at_589_nm_by_polarisation": {"along a": 1.87, "along b": 1.6, "along c": 2.01}, "birefringence_at_long_wavelengths": 0.378, "birefringence_at_589_nm": 0.416, "abbe_number": 28, "onset_of_direct_absorption_at_1_per_μm_eV": 5.36, "onset_above_band_gap_eV": 0.16, "onset_of_direct_absorption_at_10_per_μm_eV": 5.67, "direct_absorption_at_589_nm_per_μm": 0, "efficiency_of_an_ideal_solar_cell_0.5_μm_thick_by_direct_absorption_percent": 0.0}, "structure": {"cell": {"a": 12.594, "b": 7.725, "c": 7.245}, "sites": [["Ca", "4c", 0.0456, 0.25, 0.0387], ["C", "4c", 0.1135, 0.25, 0.5727], ["C", "4c", 0.3679, 0.25, 0.0826], ["O", "8d", 0.103, 0.5523, 0.0662], ["N", "4c", 0.0644, 0.25, 0.7101], ["N", "4c", 0.4268, 0.25, 0.2074], ["H", "8d", 0.124, 0.5836, 0.1921], ["H", "8d", 0.1664, 0.5793, -0.0069], ["S", "4c", 0.1872, 0.25, 0.3868], ["S", "4c", 0.2823, 0.25, 0.9128]], "relaxed_in": "r²SCAN+rVV10", "starting_structure": "a measured one from the Crystallography Open Database"}, "ground_state": {"method": "r²SCAN+rVV10", "program": "dft", "energy_above_hull_meV_per_atom": 145, "magnetic_order": "none"}, "notes_on_the_results": {"notes": ["Every transition is moved up by 0.88 eV, which makes the least direct gap 5.20 eV, as in HSE06. That is also its band gap.", "The transition across r²SCAN+rVV10's least direct gap, at Γ, is forbidden or nearly so: its Kane energy 2|p|²/m is under 0.01 eV. The first transition at that point whose mean Kane energy is 1 eV or more lies 0.43 eV higher.", "The polarisations' onsets lie close together: their spread, from where one reaches 1 per μm to where all do, is 0.05 eV.", "Up to 12 eV, the mean ε₂, smoothed, has a peak of 8.5 at 6.4 eV.", "The onsets share the error of HSE06's gap. In our tests on crystals other than halides to which it gave 4 to 6 eV, HSE06 missed 14 measured band gaps by 0.4 eV on average, nearly always too narrow, and 28 edges of absorption by as much, either way."]}, "run_times": {"this_property": ["HSE06 single point with band energies (52 atoms, 8 k-points, bands at 4 k-points): 56 s on 16 vCPUs (AMD EPYC).", "r²SCAN+rVV10 single point with independent-particle optics, 2 runs (52 atoms, 24 k-points): 25 s (1 k-point for the optics, 108 empty bands) and 5.9 min (172 empty bands) on 16 vCPUs (AMD EPYC).", "Together these used 1.9 vCPU-hours."]}}